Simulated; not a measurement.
{"formula": "Li2SrSiS4", "space_group": "I-42m", "property": "electric field gradients and quadrupole couplings", "method": {"name": "r²SCAN", "program": "dft", "known_error": "In our tests on 74 crystals, 83 quadrupole couplings of various elements lay typically 10% from the measured ones, and within 25% four times in five, though small ones can be far off."}, "notes": ["The gradients are for atoms at rest. Vzz is the tensor's principal value of largest size. A coupling is the size of eQVzz/h, for the isotope's tabulated quadrupole moment Q (Stone, IAEA, INDC(NDS)-0833, 2021).", "The remaining notes are on the crystal's structure and ground state.", "The gap in r²SCAN is typically 20 to 30% too narrow, by our tests."], "values": {"sites": {"Li": {"Vzz_1e21_V_per_m2": 0.188, "asymmetry": 0.0, "Vzz_axis": "along c", "isotope": "7Li", "quadrupole_coupling_size_MHz": 0.181, "highest_NQR_line_MHz": 0.091}, "Sr": {"Vzz_1e21_V_per_m2": -1.06, "asymmetry": 0.0, "isotope": "87Sr", "quadrupole_coupling_size_MHz": 7.85, "highest_NQR_line_MHz": 1.31}, "Si": {"Vzz_1e21_V_per_m2": 0.27, "asymmetry": 0.0}, "S": {"Vzz_1e21_V_per_m2": 10.4, "asymmetry": 0.14, "isotope": "33S", "quadrupole_coupling_size_MHz": 17.4, "highest_NQR_line_MHz": 8.75}}}, "structure": {"cell": {"a": 6.495, "c": 7.767}, "sites": [["Li", "4d", 0, 0.5, 0.25], ["Sr", "2a", 0, 0, 0], ["Si", "2b", 0, 0, 0.5], ["S", "8i", 0.1903, 0.1903, 0.3434]], "relaxed_in": "r²SCAN", "starting_structure": "a calculated one, made by putting other elements into a structure from the Materials Project or the Crystallography Open Database and relaxing it with the learned potential PET-OMat"}, "ground_state": {"method": "r²SCAN", "program": "dft", "energy_above_hull_meV_per_atom": 0, "magnetic_order": "none"}, "run_times": {"this_property": ["r²SCAN single point with electric field gradients (8 atoms, 6×6×6 k-mesh): 11 s on 4 vCPUs (Intel Xeon)."]}}